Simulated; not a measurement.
{"formula": "Fe6Co2N", "space_group": "I4/mmm", "property": "relaxed structure and formation energy", "method": {"name": "r²SCAN", "program": "dft", "known_error": "On magnetic metals in our tests, it missed measured formation enthalpies by 0.08 eV per atom and volumes by 2% on average. Its competing phases and elements may have used any of our builds. Put on one zero, their energies agreed within 0.13 meV per atom in nine of ten, but about one magnetic run in fifty ended in another state."}, "notes": ["A learned potential took the relaxation's first steps, and DFT finished it. No distortion of lower symmetry was looked for, except any that an order of spins or orbitals brings, so the crystal may be unstable against one.", "The hull is built from a list of measured and predicted phases of these elements, in the same method. Most of those were relaxed by a learned potential and then loosely by DFT, which in a few left the potential's cell as it was.", "In our tests the cohesive energies of 22 transition metals missed by 0.4 eV per atom on average, and a compound carries its elements' errors in proportion.", "The states at the Fermi level are averaged over about 0.1 eV.", "A label such as Fe1 counts that element's sites, in the structure's order.", "Our list of phases has no other structure of this formula, so none was compared.", "r²SCAN can give a metal moments that are too large, or that the real one lacks, and can choose the wrong order."], "values": {"formation_energy_eV_per_atom": -0.08, "energy_above_hull_meV_per_atom": 67, "cohesive_energy_eV_per_atom": 4.77, "band_gap_eV": 0.0, "states_at_fermi_level_per_eV_per_atom": 0.42, "unenhanced_sommerfeld_coefficient_mJ_per_K2_per_mol_of_atoms": 1.0, "density_g_per_cm3": 7.69, "volume_Å3_per_atom": 11.2, "magnetic_order": "ferromagnetic", "kind_of_order_is_decided_in_this_method": true, "net_moment_μB_per_formula_unit": 20.34, "dimensions_of_bonding": 3, "is_polar": false, "nearest_neighbours_Å": {"Fe–N": 1.82, "Fe–Co": 2.54}, "neighbours": {"Fe1": "1 N at 1.82 Å, 9 Fe (4 at 2.43, 1 at 2.46 and 4 at 2.68 Å) and 4 Co at 2.89 Å", "Fe2": "1 N at 1.97 Å, 6 Fe (2 at 2.43, 2 at 2.68 and 2 at 2.79 Å) and 4 Co at 2.54 Å", "Co": "12 Fe (8 at 2.54 and 4 at 2.89 Å)", "N": "6 Fe (2 at 1.82 and 4 at 1.97 Å) [NFe₆ octahedron]"}, "shortest_distances_of_other_pairs_Å": {"Co–Co": 3.05}, "lowest_mixture_of_other_formulas": [{"formula": "Fe5Co3", "space_group": "Im-3m", "share_of_atoms": 0.593, "formation_energy_eV_per_atom": -0.182, "structure_is_from": "the Materials Project"}, {"formula": "Fe8N", "space_group": "I4/mmm", "share_of_atoms": 0.238, "formation_energy_eV_per_atom": -0.06, "structure_is_from": "the Materials Project"}, {"formula": "FeN", "space_group": "F-43m", "share_of_atoms": 0.169, "formation_energy_eV_per_atom": -0.15, "structure_is_from": "the Materials Project"}], "energy_above_that_mixture_meV_per_atom": 67}, "structure": {"cell": {"a": 5.746, "c": 6.107}, "sites": [["Fe", "4e", 0, 0, 0.2985], ["Fe", "8h", 0.2425, 0.2425, 0], ["Co", "4d", 0, 0.5, 0.25], ["N", "2a", 0, 0, 0]], "relaxed_in": "r²SCAN", "before_relaxation": {"source": "a calculated one from the Open Quantum Materials Database", "space_group": "I4/mmm", "cell": {"a": 5.634, "c": 6.232}, "sites": [["Fe", "4e", 0, 0, 0.293], ["Fe", "8h", 0.245, 0.245, 0], ["Co", "4d", 0, 0.5, 0.25], ["N", "2a", 0, 0, 0]]}}, "notes_on_the_results": {"notes": ["The formation energy is relative to ferromagnetic bcc Fe, ferromagnetic fcc Co (lower in r²SCAN than its usual form) and N₂ molecules."]}, "run_times": {"relaxation_and_ground_state": ["The learned potential PET-OMat, first guess at the structure, which DFT may not use (9 atoms): 7 s on 4 vCPUs (Intel Xeon).", "r²SCAN single point, 12 runs: from 8 s (9 atoms, 7×7×7 k-mesh, light settings) to 56 s (18 atoms, 144 k-points, spin-polarised, light settings) on 4 vCPUs, summing to 3.9 min.", "r²SCAN single point, 16 runs (spin-polarised): from 7 s (18 atoms, 144 k-points, light settings) to 46 s (18 atoms, 180 k-points, light settings) on 16 vCPUs, summing to 4.3 min.", "r²SCAN relaxation, 4 runs (spin-polarised): from 12 s (9 atoms, 384 k-points, 7 steps) to 90 s (18 atoms, 243 k-points, 17 steps) on 16 vCPUs, summing to 2.9 min.", "r²SCAN single point with band energies (9 atoms, 864 k-points, bands at 215 k-points, spin-polarised): 16 s on 16 vCPUs (AMD EPYC).", "Together these used 2.3 vCPU-hours."]}}